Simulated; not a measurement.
{"formula": "Cr7C3", "space_group": "Pnma", "property": "relaxed structure and ground state", "method": {"name": "revPBE+D3", "program": "dft", "in_general": "The crystal is relaxed with density functional theory in a plane-wave PAW code, using revPBE+D3, with spin. That is revPBE, a GGA functional, with the D3(BJ) correction for dispersion forces. DFT starts from a learned potential's guess (PET-MAD or PET-OMat) where that lies near the starting structure, and from the starting structure too where the guess goes far. A few collinear magnetic orders are tried wherever a moment survives, and the relaxation keeps the starting symmetry unless such an order lowers it. All this is at 0 K, for perfectly ordered crystals, without zero-point energy, spin–orbit coupling or a Hubbard U."}, "structure": {"cell": {"a": 4.432, "b": 6.856, "c": 11.917}, "sites": [["Cr", "4c", 0.0544, 0.25, 0.1267], ["Cr", "4c", 0.2367, 0.25, 0.7051], ["Cr", "4c", 0.2562, 0.25, 0.917], ["Cr", "8d", 0.0575, 0.0655, 0.3118], ["Cr", "8d", 0.2501, 0.0666, 0.5221], ["C", "4c", 0.466, 0.25, 0.0626], ["C", "8d", 0.0297, 0.0343, 0.8433]], "relaxed_in": "revPBE+D3", "starting_structure": "a measured one from the Crystallography Open Database", "before_relaxation": {"space_group": "Pnma", "cell": {"a": 4.526, "b": 7.01, "c": 12.142}, "sites": [["Cr", "4c", 0.057, 0.25, 0.126], ["Cr", "4c", 0.25, 0.25, 0.706], ["Cr", "4c", 0.261, 0.25, 0.916], ["Cr", "8d", 0.056, 0.064, 0.311], ["Cr", "8d", 0.25, 0.065, 0.521], ["C", "4c", 0.459, 0.25, 0.062], ["C", "8d", 0.028, 0.029, 0.842]]}}, "values": {"volume_Å3_per_atom": 9.05, "density_g_per_cm3": 7.34, "formation_energy_eV_per_atom": -0.159, "band_gap_eV": 0.0, "magnetic_order": "none"}, "measured": ["Measured at an unlisted temperature: a = 4.526 Å, b = 7.010 Å and c = 12.142 Å (Annales de Chimie (Paris) 5, 461, 1970; COD 1009019). The relaxed volume is 6.0% smaller. In the measured cell, the relaxed fractional coordinates put every atom within 0.07 Å of its measured place."], "notes_on_the_results": {"notes": ["Relaxed Cr₇C₃: space group Pnma, 40 atoms in the primitive cell, 9.05 Å³ per atom, 7.34 g/cm³", "Neighbours: Cr1 and Cr4 have 3 C at 1.98 to 2.02 Å and 11 Cr at 2.53 to 2.67 Å [more C from 2.72 Å]. Cr2 and Cr5 have 4 C (2 at 2.04 to 2.05 and 2 at 2.40 to 2.44 Å, the nearest two 92 to 146° apart) and 11 Cr at 2.45 to 2.72 Å. Cr3 has 3 C (1 at 1.97 and 2 at 1.99 Å) and 12 Cr at 2.51 to 2.72 Å. C1 and C2 have 8 Cr (6 at 1.97 to 2.05 and 2 at 2.40 to 2.44 Å).", "Formation energy: −0.159 eV per atom, from antiferromagnetic bcc Cr (space group Im-3m) and graphite (space group P6_3/mmc).", "Magnetism: no moments. No lower state came from starting with parallel or opposed spins.", "Band gap (revPBE+D3): none, so it is a metal. The density of states at the Fermi level, averaged over about 0.1 eV, is 0.82 per eV per atom."]}, "run_times": {"this_calculation": ["The learned potential PET-OMat, first guess at the structure, which DFT may not use (40 atoms): 16 s on 4 vCPUs (AMD EPYC).", "revPBE+D3 single point, 3 runs (40 atoms): from 68 s (96 k-points, light settings) to 1.9 min (30 k-points, spin-polarised) on 4 vCPUs (Intel Xeon), summing to 4.5 min.", "revPBE+D3 single point, 36 runs: from 17 s (40 atoms, 120 k-points, light settings) to 2.7 min (80 atoms, 48 k-points, spin-polarised, light settings) on 16 vCPUs, summing to 28 min.", "revPBE+D3 relaxation (40 atoms, 112 k-points, 6 steps): 36 s on 16 vCPUs (AMD EPYC).", "revPBE+D3 single point with band energies (40 atoms, 120 k-points, bands at 130 k-points): 39 s on 16 vCPUs (AMD EPYC).", "s-dftd3, D3 dispersion energies at several volumes (40 atoms): 1 s on 4 vCPUs (Intel Xeon).", "Together these used 8.1 vCPU-hours."]}}